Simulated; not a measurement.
{"formula": "Cr2TiO8", "space_group": "C2/c", "property": "electric field gradients and quadrupole couplings", "method": {"name": "r²SCAN+rVV10", "program": "dft", "known_error": "In our tests on 74 crystals, 83 quadrupole couplings of various elements lay typically 10% from the measured ones, and within 25% four times in five, though small ones can be far off."}, "notes": ["The gradients are for atoms at rest. Vzz is the tensor's principal value of largest size. A coupling is the size of eQVzz/h, for the isotope's tabulated quadrupole moment Q (Stone, IAEA, INDC(NDS)-0833, 2021). A site's number counts its element's sites in the structure's order.", "The remaining notes are on the crystal's structure and ground state.", "In a chromate or an alkali metal's vanadate, the gap in r²SCAN+rVV10 can be too wide, as four were by 15 to 23% in our tests."], "caution": "Some of these results are doubtful; see the notes after them.", "values": {"sites": {"Cr": {"Vzz_1e21_V_per_m2": 5.89, "asymmetry": 0.66, "isotope": "53Cr", "quadrupole_coupling_size_MHz": 21.4, "highest_NQR_line_MHz": 11.4}, "Ti": {"Vzz_1e21_V_per_m2": 1.79, "asymmetry": 0.98, "isotope": "49Ti", "quadrupole_coupling_size_MHz": 10.7, "highest_NQR_line_MHz": 2.06}, "O1": {"Vzz_1e21_V_per_m2": -5.45, "asymmetry": 0.2, "isotope": "17O", "quadrupole_coupling_size_MHz": 3.37, "highest_NQR_line_MHz": 1.0}, "O2": {"Vzz_1e21_V_per_m2": 4.32, "asymmetry": 0.45, "isotope": "17O", "quadrupole_coupling_size_MHz": 2.68, "highest_NQR_line_MHz": 0.774}, "O3": {"Vzz_1e21_V_per_m2": -4.7, "asymmetry": 0.35, "isotope": "17O", "quadrupole_coupling_size_MHz": 2.91, "highest_NQR_line_MHz": 0.853}, "O4": {"Vzz_1e21_V_per_m2": -1.77, "asymmetry": 0.83, "isotope": "17O", "quadrupole_coupling_size_MHz": 1.1, "highest_NQR_line_MHz": 0.299}}}, "structure": {"cell": {"a": 13.243, "b": 6.523, "c": 9.57, "beta": 133.04}, "sites": [["Cr", "8f", 0.0881, 0.2486, 0.0346], ["Ti", "4e", 0, 1.02, 0.25], ["O", "8f", 0.0647, 0.2306, 0.6801], ["O", "8f", 0.0809, 0.2025, 0.2037], ["O", "8f", 0.1614, 0.056, 1.0136], ["O", "8f", 0.1547, 0.4627, 0.067]], "relaxed_in": "r²SCAN+rVV10", "starting_structure": "a calculated one from the Alexandria database"}, "ground_state": {"method": "r²SCAN+rVV10", "program": "dft", "energy_above_hull_meV_per_atom": 92, "magnetic_order": "none"}, "notes_on_the_results": {"notes": ["Where the asymmetry is near 1, Vzz's sign and axis say little."]}, "run_times": {"this_property": ["r²SCAN+rVV10 single point with electric field gradients (22 atoms, 144 k-points): 19 s on 16 vCPUs (AMD EPYC)."]}}